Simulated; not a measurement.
{"formula": "Ni3Pt", "space_group": "Pmm2", "property": "Bader charges", "method": {"name": "r²SCAN, with Bader's analysis of the density", "program": "our DFT code", "known_error": "In our tests on over 100 crystals, our DFT code's and VASP's mean charges of an element differed by 0.01 e in the median, and by about 0.3 e at most, in perchlorates, where our DFT code's match a calculation with all the electrons."}, "notes": ["Sites are numbered by element in the order of the structure's list, and are given only where an element's atoms differ by 0.05 e or more.", "A Bader charge is not an oxidation state: in a salt it's usually smaller, and in an alloy it also counts how the atoms share the space.", "Our own script averages the atoms' charges, and gives any maximum of the density on a bond between two like atoms of a non-metal or metalloid to those atoms.", "Electrons between the atoms, as in an electride, count as an atom's unless the density has a maximum there.", "The values leave out spin–orbit coupling.", "The remaining notes are on the crystal's structure and ground state.", "r²SCAN can give a metal moments that are too large, or that the real one lacks, and can choose the wrong order."], "structure": {"cell": {"a": 2.632, "b": 4.171, "c": 4.373}, "sites": [["Ni", "1a", 0, 0, 0], ["Ni", "1b", 0, 0.5, 0.3382], ["Ni", "1c", 0.5, 0, 0.49], ["Pt", "1d", 0.5, 0.5, 0.8375]], "relaxed_in": "r²SCAN", "starting_structure": "a calculated one from the Alexandria database"}, "values": {"mean_charges_e": {"Ni": 0.19, "Pt": -0.57}, "charges_of_unlike_sites_e": {"Ni1": 0.22, "Ni2": 0.22, "Ni3": 0.14}, "mean_basin_volumes_Å3": {"Ni": 10.6, "Pt": 16.2}}, "ground_state": {"method": "r²SCAN", "program": "our DFT code", "energy_above_hull_meV_per_atom": 81, "magnetic_order": "ferromagnetic"}, "notes_on_the_results": {"notes": ["The remaining notes are on the crystal's structure and ground state.", "The crystal lies 81 meV per atom above another structure of this formula, one from the Materials Project in space group Pm-3m."]}, "run_times": {"this_property": ["Our DFT code, r²SCAN single point with Bader charges (4 atoms, 4,356 k-points, spin-polarised): 95 s on 16 vCPUs (AMD EPYC)."]}}